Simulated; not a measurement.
{"formula": "ZrSnS3", "space_group": "Pnma", "property": "point defect", "of": {"defect": "N on S's site", "site": ["S", "4c", 0.0113, 0.25, 0.8921]}, "method": {"name": "r²SCAN+rVV10 supercell at one k-point, searched from several starting structures in PBEsol, corrected for its size, and set against HSE06's band edges", "program": "VASP 6.6.1, with our DFT code for the band edges and the permittivity, and pydefect 0.10.1 for the correction", "known_error": "Twenty-four acceptors' levels were 0.26 eV from measured ones on average, and mostly too deep; formation energies were 0.5 eV off for Schottky and Frenkel pairs, nearly all in halides, and a like calculation of neutral oxygen vacancies was 0.8 eV off."}, "notes": ["N₂ is taken as no richer than at 1000 K and 1 bar, and all else is at 0 K.", "Only the nearest neighbours are listed, so longer bonds may be left out.", "The remaining notes are on the crystal's structure and ground state.", "The gap in r²SCAN+rVV10 is typically 20 to 30% too narrow, by our tests."], "caution": "Some of these results are doubtful; see the notes after them.", "structure": {"cell": {"a": 9.303, "b": 3.728, "c": 13.83}, "sites": [["Zr", "4c", 0.1622, 0.25, 0.0484], ["Sn", "4c", 0.0445, 0.25, 0.6715], ["S", "4c", 0.0113, 0.25, 0.8921], ["S", "4c", 0.1702, 0.25, 0.4928], ["S", "4c", 0.2719, 0.25, 0.2167]], "relaxed_in": "r²SCAN+rVV10", "starting_structure": "a measured one from the Crystallography Open Database"}, "values": {"host_band_gap_eV": 1.52, "stable_charges": [0, -1], "transition_levels": [{"charges": "0/-1", "above_valence_band_eV": 0.02, "below_conduction_band_eV": 1.51, "kind": "shallow acceptor"}], "formation_energy_with_fermi_level_at_valence_band_top_eV": {"0": 1.62, "-1": 1.64}, "formation_energy_with_fermi_level_in_mid_gap_eV": 0.88, "growth_for_these_energies": {"favours_the_defect": "most", "chemical_potentials_from_elements_at_0_K_eV": {"N": -1.03, "S": -0.93}, "in_equilibrium_with": ["N₂ gas at 1000 K and 1 bar", "solid SnS from the Materials Project", "solid Zr₂N₂S from the Materials Project"]}}, "ground_state": {"method": "r²SCAN+rVV10", "program": "our DFT code", "energy_above_hull_meV_per_atom": 0, "magnetic_order": "none"}, "notes_on_the_results": {"notes": ["Charges from +1 to −1 were calculated, in a supercell of 60 atoms whose images lie 10.0 Å apart. There, at one mean-value k-point, away from Γ, VASP relaxed twelve defect structures with PBEsol, and then, with r²SCAN+rVV10, the best at each charge that the defect held. A relaxation stops, often at its first step in the second functional, once it is predicted to gain under 4 meV more in the first or 8 meV in the second, and that gain is counted. One that runs out of steps may have up to 50 meV left. The size correction (after Kumagai and Oba) uses a static permittivity of 16 to 31 by axis. Of three sites it is on the one that is lowest at a charge of −1, by 0.60 and 0.92 eV in PBEsol. Its other charges were started only there, and on another site its levels may differ.", "Aligned by the mean electrostatic potential, HSE06's valence-band top lies 0.20 eV below r²SCAN+rVV10's, and its conduction-band bottom 0.20 eV above r²SCAN+rVV10's, whose gap is 1.13 eV with the supercell's settings. These values leave out spin–orbit coupling, which hardly changes the ground state's gap. Unless it is said below, a deep level stays put while those edges move, so its depth changes by that edge's shift.", "The level (0/−1) is shallow: no deeper state of its hole was found by a search that began in PBEsol, and a hydrogen-like model with a calculated band mass of 0.68 free-electron masses binds it by roughly 0.019 eV.", "At a charge of −1, it has 3 Zr at 2.06 Å, where S had 3 Zr at 2.59 Å and 1 Sn at 3.07 Å (of which 1 Sn is now 3.92 Å away), and lies 0.7 Å off the site.", "With the Fermi level at the valence-band top, the formation energy is 2.95 eV at a charge of +1. By these runs that charge is never stable, and in a larger cell the defect may not keep it."]}, "run_times": {"this_property": ["Our DFT code, r²SCAN single point, 2 runs (20 atoms): 8 s (20 k-points) and 48 s (84 k-points) on 4 vCPUs.", "Our DFT code, r²SCAN single point with band energies (20 atoms, 20 k-points, bands at 93 k-points): 15 s on 16 vCPUs (AMD EPYC).", "Our DFT code, r²SCAN single point with band energies (20 atoms, 20 k-points, bands at 14 k-points): 28 s on 4 vCPUs (Intel Xeon).", "Our DFT code, HSE06 single point with band energies (20 atoms, 32 k-points, bands at 3 k-points): 2.9 min on 32 vCPUs (AMD EPYC).", "Our DFT code, r²SCAN single point with band energies (20 atoms, 48 k-points, bands at 4 k-points): 16 s on 4 vCPUs (AMD EPYC).", "Our DFT code, r²SCAN DFPT Γ-point phonons, permittivity and Born charges with their ground state (20 atoms, 60 k-points, further k-points of its own for the field's response): 2.4 min on 16 vCPUs (AMD EPYC).", "pydefect, finite-size charge corrections, 12 runs: 2 to 3 s each on 4 vCPUs (AMD EPYC), summing to 26 s.", "Its runs, timed or not, include those on the perfect crystal, and any on an element, but not those behind its hull of competing phases."]}}